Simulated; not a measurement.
{"formula": "Mg3Sb2", "space_group": "P-3m1", "property": "relaxed structure and ground state", "method": {"name": "r²SCAN", "program": "VASP 6.6.1", "in_general": "The crystal is relaxed with density functional theory in VASP, a plane-wave PAW code, using r²SCAN, a meta-GGA functional, with spin. DFT starts from a learned potential's guess (PET-MAD or PET-OMat) where that lies near the starting structure, and from the starting structure too where the guess goes far. A few collinear magnetic orders are tried wherever a moment survives, and the relaxation keeps the starting symmetry unless such an order lowers it. All this is at 0 K, for perfectly ordered crystals, without zero-point energy, spin–orbit coupling, a Hubbard U or long-range dispersion forces. VASP gives the energies, forces and stresses, and our own optimiser moves the atoms and the cell, with the stress corrected for the finite cutoff."}, "values": {"volume_Å3_per_atom": 26.09, "density_g_per_cm3": 4.03, "formation_energy_eV_per_atom": -0.493, "cohesive_energy_eV_per_atom": 2.53, "band_gap_eV": 0.59, "least_direct_gap_eV": 1.77, "magnetic_order": "none"}, "structure": {"cell": {"a": 4.56, "c": 7.244}, "sites": [["Mg", "1a", 0, 0, 0], ["Mg", "2d", "1/3", "2/3", 0.367], ["Sb", "2d", "1/3", "2/3", 0.7715]], "relaxed_in": "r²SCAN", "starting_structure": "a measured one from the Crystallography Open Database", "before_relaxation": {"space_group": "P-3m1", "cell": {"a": 4.573, "c": 7.229}, "sites": [["Mg", "1a", 0, 0, 0], ["Mg", "2d", "1/3", "2/3", 0.37], ["Sb", "2d", "1/3", "2/3", 0.765]]}}, "measured": ["Measured at an unlisted temperature: a = 4.573 Å and c = 7.229 Å (Zeitschrift für Physikalische Chemie, Abteilung B: Chemie der Elementarprozesse, Aufbau der Materie 21, 138, 1933; COD 1539534). Cells that old were often given in kX units, and so may be 0.2% too short. The relaxed volume is 0.4% smaller. In the measured cell, the relaxed fractional coordinates put every atom within 0.05 Å of its measured place."], "notes_on_the_results": {"notes": ["Relaxed Mg₃Sb₂: space group P-3m1, 5 atoms in the primitive cell, 26.09 Å³ per atom, 4.03 g/cm³", "Neighbours: Mg1 has 6 Sb at 3.11 Å [octahedron, angles 86 to 94°]. Mg2 has 4 Sb (3 at 2.82 and 1 at 2.93 Å) and 3 Mg at 3.26 Å. Sb has 7 Mg (3 at 2.82, 1 at 2.93 and 3 at 3.11 Å).", "Formation energy: −0.493 eV per atom, from hcp Mg (space group P6_3/mmc) and rhombohedral Sb (space group R-3m).", "Cohesive energy: 2.53 eV per atom, from free atoms. The elements' own are Mg 1.71, Sb 2.53.", "Magnetism: no moments survive from a start with parallel spins.", "Band gap (r²SCAN): 0.59 eV, indirect, from Γ to K. The least direct gap is 1.77 eV, at M."]}, "run_times": {"this_calculation": ["VASP, r²SCAN single point, 2 runs (5 atoms): 68 s (48 k-points, spin-polarised, light settings) and 86 s (196 k-points) on 4 vCPUs (AMD EPYC).", "The learned potential PET-OMat, finite-difference Hessian to precondition DFT's relaxation, 2 runs (5 atoms): 9 to 13 s each on 4 vCPUs (Intel Xeon).", "VASP, r²SCAN relaxation (5 atoms, 100 k-points, 3 steps): 2.5 min on 4 vCPUs (AMD EPYC).", "VASP, r²SCAN relaxation (5 atoms, 196 k-points, 3 steps): 1.9 min on 16 vCPUs (AMD EPYC).", "VASP, r²SCAN single point with band energies (5 atoms, 196 k-points, bands at 161 k-points): 4.4 min on 4 vCPUs (AMD EPYC).", "Together these used 69 vCPU-minutes."]}}